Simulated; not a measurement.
{"formula": "Rb2KGa3F12", "space_group": "R-3m", "property": "spin–orbit splittings at the band edges", "method": {"name": "r²SCAN with spin–orbit coupling", "program": "dft", "known_error": "In our tests on 11 semiconductors with no atom heavier than tellurium, r²SCAN's split-off energies were typically 5% under the measured ones (in Carrier and Wei, arXiv:cond-mat/0403409), while its gaps are usually too narrow, and its spin splittings have had only one test against measurement (Sakano et al., arXiv:1205.3005)."}, "notes": ["The bands, and so the gap, were made self-consistent with spin–orbit coupling, with no atom moved.", "The crystal has an inversion, which with time reversal keeps every level twofold, so no band's spins are split.", "Coordinates of k are in the reciprocal axes of the conventional cell.", "The remaining notes are on the crystal's structure and ground state.", "The gap of a halide in r²SCAN is typically 25 to 35% too narrow, by our tests."], "structure": {"cell": {"a": 7.342, "c": 17.722}, "sites": [["Rb", "6c", 0, 0, 0.3836], ["K", "3a", 0, 0, 0], ["Ga", "9d", 0.5, 0, 0.5], ["F", "18h", 0.1275, 0.8725, 0.1518], ["F", "18h", 0.1449, 0.8551, 0.7319]], "relaxed_in": "r²SCAN", "starting_structure": "a calculated one from the Alexandria database"}, "values": {"r²SCAN_gap_without_the_coupling_eV": 6.56, "r²SCAN_gap_with_the_coupling_eV": 6.56, "valence_top_at": "near k = (0.2, 0, 1.4)", "conduction_bottom_at": "Γ", "valence_spin_splitting_meV": 0, "valence_spin_splitting_coefficient_α_eV_Å": 0, "conduction_spin_splitting_meV": 0, "conduction_spin_splitting_coefficient_α_eV_Å": 0}, "ground_state": {"method": "r²SCAN", "program": "dft", "energy_above_hull_meV_per_atom": 5, "magnetic_order": "none"}, "notes_on_the_results": {"notes": ["Without the coupling, neither edge is a threefold level that lies clear of the other bands, so no split-off energy is given."]}, "run_times": {"this_property": ["r²SCAN+SOC single point with band energies (18 atoms, 50 k-points, with a search for the band edges over many further k-points): 12 s on 16 vCPUs (AMD EPYC)."]}}